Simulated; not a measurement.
{"formula": "VBr3", "space_group": "P-1", "property": "refractive index and optical absorption", "method": {"name": "r²SCAN+U+rVV10 by independent particles, moved to HSE06's gap, without excitons, local fields, phonons or spin–orbit coupling", "program": "dft", "known_error": "We have no test on magnets, and in our tests on 54 other crystals with direct gaps over 1.2 eV, it missed the refractive index measured below the gap by 3% on average."}, "notes": ["HSE06 can hold up moments and open a false gap in a compound that is really a metal, as many with one d electron or a mixed valence are.", "The onsets share the error of HSE06's gap. In our tests on 44 magnetic insulators of 3d metals, HSE06 missed the measured gap, mostly an edge of absorption, by 0.7 eV on average, and was usually too wide.", "Coordinates of k are in the reciprocal axes of the conventional cell.", "The remaining notes are on the crystal's structure and ground state.", "In our tests on five chlorides and bromides, the gap in r²SCAN with a U was up to 1.5 eV too narrow.", "r²SCAN+U+rVV10 can choose the wrong magnetic order, or give one to a crystal that really has none.", "With a U, an order of the d orbitals can distort a crystal far more than it really does."], "caution": "Some of these results are doubtful; see the notes after them.", "structure": {"cell": {"a": 6.395, "b": 6.395, "c": 7.148, "alpha": 90.1, "beta": 116.46, "gamma": 118.97}, "sites": [["V", "2i", 0.1714, 0.3291, 0.0008], ["Br", "2i", 0.0097, 0.4313, 0.2367], ["Br", "2i", 0.3057, 0.08, 0.2385], ["Br", "2i", 0.3384, 0.2735, 0.7612]], "relaxed_in": "r²SCAN+U+rVV10 (U = 1 eV on V)", "starting_structure": "a calculated one from the Materials Cloud three-dimensional crystals database, as copied in the data set Massive Atomic Diversity"}, "values": {"refractive_index_at_long_wavelengths": 2.12, "electronic_permittivity": 4.5, "refractive_index_at_589_nm": 2.27, "refractive_index_at_589_nm_by_polarisation": {"at 69° from a": 2.06, "at 26° from b": 2.36, "at 20° from c": 2.37}, "birefringence_at_long_wavelengths": 0.205, "birefringence_at_589_nm": 0.304, "abbe_number": null, "onset_of_direct_absorption_at_1_per_μm_eV": 2.47, "onset_above_band_gap_eV": 0.22, "onset_of_direct_absorption_at_10_per_μm_eV": 2.88, "direct_absorption_at_589_nm_per_μm": 0, "efficiency_of_an_ideal_solar_cell_0.5_μm_thick_by_direct_absorption_percent": 12.4}, "ground_state": {"method": "r²SCAN+U+rVV10", "program": "dft", "energy_above_hull_meV_per_atom": 0, "magnetic_order": "ferromagnetic", "kind_of_order_is_decided_in_this_method": false}, "notes_on_the_results": {"notes": ["Every transition is moved up by 1.28 eV, which makes the least direct gap 2.27 eV, as in HSE06. That is also its band gap, to within 0.02 eV.", "The transition across r²SCAN+U+rVV10's least direct gap, at the zone-boundary point k = (0.5, −0.5, 0), is forbidden or nearly so: its Kane energy 2|p|²/m is under 0.01 eV. The first transition at that point whose mean Kane energy is 1 eV or more lies 2.68 eV higher.", "Some polarisation reaches 1 per μm at 2.45 eV, and at 2.66 eV all of them do, a spread of 0.22 eV. The first polarisation lies at 18° from c and the last at 69° from b, 53° apart.", "Up to 9 eV, the mean ε₂, smoothed, has peaks of 1.8 at 3.0 eV, 4.0 at 4.7 eV and 6.0 at 6.0 eV.", "The mean index rises by 0.2142 from 656 to 486 nm, for an Abbe number of 5.9, which doesn't count, since the crystal absorbs at or near those wavelengths.", "Sunlight (AM1.5G) offers 9.6 mA/cm² above the band gap of 2.26 eV, of which a film 500 nm thick on a mirror, with no reflection at its front, absorbs 6.9. With only the radiative loss of a perfect absorber with that gap, a film's efficiency would be 12.4%. That is as uncertain as the absorption near the edge.", "The shift exceeds the gap that it corrects, so the strength of the absorption near the edge is uncertain. Where that absorption is strong, the index is uncertain too, even at long wavelengths. In a magnet one shift for all transitions is crude, and those within an ion's own shell, which colour many such crystals, are missing. Local fields would lower the index and the absorption most for light polarised perpendicular to its layers. In our tests on four layered semiconductors, that index less the one within the layers was 0.2 to 0.6 too high, so a large birefringence may be half the real one, and a small one many times too small or of the wrong sign.", "The remaining notes are on the crystal's structure and ground state.", "The crystal's relaxation began in space group R-3 with 8 atoms in the primitive cell, and didn't keep that symmetry.", "Only estimates put some other structures of this formula higher, so one may still be lower. They rest partly on a stored DFT result in the DFT code's r²SCAN+U, shifted by a fit to the scale of the DFT code's r²SCAN+U+rVV10, and partly on structures that a learned potential relaxed, and DFT didn't.", "The magnetic order is undecided, since the lowest states are too close to rank with confidence.", "The gap depends on the order: in r²SCAN+U+rVV10 and on the same k-points, another state, with opposed spins and no net moment, has a gap that is 0.31 eV wider."]}, "run_times": {"this_property": ["HSE06 single point with band energies (8 atoms, 48 k-points, bands at 8 k-points, spin-polarised): 53 s on 16 vCPUs (AMD EPYC).", "r²SCAN+U+rVV10 single point with independent-particle optics, 2 runs (8 atoms, 180 k-points, spin-polarised): 41 s (1 k-point for the optics, 23 empty bands) and 4.1 min (50 empty bands) on 16 vCPUs.", "Together these used 91 vCPU-minutes."]}}